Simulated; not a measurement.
{"formula": "Zr2CoIr", "space_group": "Amm2", "property": "orbital make-up of the electronic states", "method": {"name": "r²SCAN, with Löwdin's projections of the states", "program": "our DFT code", "known_error": "In our tests on 61 crystals, our DFT code and VASP agreed within 0.05 eV on a centre and 1 point on a share nine times in ten, but another choice of orbitals often changes a share by 10 to 60% of itself, and typically moves a centre by 0.1 eV, or by 0.3 for an early metal's d and 0.7 for a metal's p."}, "notes": ["Our DFT code projects the states on free atoms' orbitals, made orthogonal by Löwdin's method, and our own script averages over energy, so counts and shares are approximate.", "A shell's centre is the mean energy of the middle 80% of its filled states, over all its element's atoms, and its marks are the means around their 10% and 90% points. Its count includes its share of the bonds, so a formally empty shell has one too.", "Energies are from the Fermi level, and states are counted down to −12 eV, or −17 for Zr 4d. A shell may have gaps between its marks, so its centre is a mean and needn't be a level. Weight in a distant band can pull a mark far out, and the centre too.", "Densities of states are of both spins, and are converged to about 5%, except beside narrow peaks and in dips. Those at the Fermi level are averaged over about 0.1 eV, so beside a steep edge they take in its tail.", "The rest of the states lies in shells that aren't named, such as most elements' outer s, or in no orbital, as between the atoms. Most metals' empty p shells aren't projected on, so their neighbours' counts and shares take in part of that weight.", "These states are calculated without spin–orbit coupling, which would split Ir 5d.", "The remaining notes are on the crystal's structure and ground state.", "r²SCAN puts the magnetic metals Cr, Fe and Co too low in energy beside many of their compounds, so one that has been made can seem unstable, most of all where that element is among its competing phases.", "r²SCAN can give a metal moments that are too large, or that the real one lacks, and can choose the wrong order."], "structure": {"cell": {"a": 4.306, "b": 3.328, "c": 9.807}, "sites": [["Zr", "2a", 0, 0, 0], ["Zr", "2b", 0.5, 0, 0.2831], ["Co", "2a", 0, 0, 0.7313], ["Ir", "2b", 0.5, 0, 0.5586]], "relaxed_in": "r²SCAN", "starting_structure": "a calculated one from the Alexandria database"}, "values": {"filled_shells": {"Zr 4d": {"electrons_per_atom": 3.0, "centre_eV": -2.45, "lower_mark_eV": -4.6, "upper_mark_eV": -0.5}, "Co 3d": {"electrons_per_atom": 7.9, "centre_eV": -1.76, "lower_mark_eV": -3.3, "upper_mark_eV": -0.7}, "Ir 5d": {"electrons_per_atom": 8.0, "centre_eV": -3.23, "lower_mark_eV": -4.5, "upper_mark_eV": -1.3}}, "states_at_the_fermi_level_per_eV_per_atom": 0.7, "mean_states_per_eV_per_atom_in_ranges_from_the_fermi_level": {"−1.5 to 0 eV": 1.16, "−0.3 to 0 eV": 0.67, "0 to 0.3 eV": 0.76, "0 to 1.5 eV": 0.73}, "shares_at_the_fermi_level_percent": {"Zr 4d": 49, "Co 3d": 18, "Ir 5d": 12, "the rest": 20}, "states_at_the_fermi_level_per_eV_per_atom_of_its_element": {"Zr 4d": 0.69, "Co 3d": 0.51, "Ir 5d": 0.34}}, "ground_state": {"method": "r²SCAN", "program": "our DFT code", "energy_above_hull_meV_per_atom": 84, "magnetic_order": "antiferromagnetic"}, "notes_on_the_results": {"notes": ["Within 1.5 eV of the Fermi level the density of states, per eV and atom and averaged over about 0.1 eV, is highest (1.65) at −1.05 eV. Within 1.5 eV of the Fermi level it is lowest (0.52) at +0.65 eV.", "The remaining notes are on the crystal's structure and ground state.", "The crystal lies 84 meV per atom above another structure of this formula, one built by analogy in space group Fm-3m."]}, "run_times": {"this_property": ["Our DFT code, r²SCAN single point with density of states (8 atoms, 352 k-points, 2,100-point k-mesh for the density of states, spin-polarised): 2.3 min on 16 vCPUs (Intel Xeon)."]}}